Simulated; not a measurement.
{"formula": "Sr4N2HBr", "space_group": "R-3m", "property": "lattice thermal conductivity", "of": {"temperature_K": 300}, "method": {"name": "the phonons' Boltzmann equation with three-phonon, four-phonon and isotope scattering, and wave-like tunnelling between branches, on forces from r²SCAN", "program": "The DFT code, phono3py 4.13 and FourPhonon 1.3, with our own scripts for the force constants", "known_error": "In our test of r²SCAN near 300 K on 44 crystals that are bonded in three dimensions, it lay typically 13% above single crystals' measured values and 50% above polycrystals', and one in ten was off by a factor of 2. None of those was a metal or a magnet, or held hydrogen."}, "notes": ["The crystal is taken as perfectly ordered, and any mixing of its elements on one kind of site, as in a solid solution, would usually lower the conductivity, and greatly if their masses differ widely.", "The conductivity is a mean over directions, for the perfect lattice as it is at 0 K, whether or not that survives to this temperature.", "The force constants were fitted to the forces in 108 randomly displaced supercells, with Born charges found by perturbation theory with r²SCAN.", "The strongest bonds set the cubic forces' share, which says little of a loosely held atom.", "The carriers' medians are weighted by the heat that each mode carries, and that of the free path needn't be the product of the other two. These medians follow whichever modes still carry the heat, so more scattering can raise them.", "The carriers' speed along a direction is only its part that way, and the figures that name no direction are of the mean.", "Branches are counted from the lowest at each wavevector.", "The phonons' mesh has 1,521 wavevectors, and a listed mode's share of the heat is that of all its equivalent wavevectors together. The modes nearest Γ also stand for the longer waves that the mesh misses, so their shares, and those of the lowest frequencies, depend on the mesh.", "Tunnelling between branches is in the conductivity, and is left out of the shares of the heat and of the medians.", "Hydrogen's zero-point motion is large, and its effect on the force constants is left out. In our test, r²SCAN gave LiH 1.5 times its measured conductivity, and NaH 3 times a pressed pellet's.", "An element's sites are numbered in the order in which the structure lists them.", "Wavevectors q are in the reciprocal axes of the conventional cell.", "The remaining notes are on the crystal's structure and ground state.", "The gap in r²SCAN is typically 20 to 30% too narrow, by our tests."], "structure": {"cell": {"a": 3.873, "c": 40.898}, "sites": [["Sr", "6c", 0, 0, 0.1091], ["Sr", "6c", 0, 0, 0.3768], ["N", "6c", 0, 0, 0.257], ["H", "3a", 0, 0, 0], ["Br", "3b", 0, 0, 0.5]], "relaxed_in": "r²SCAN", "starting_structure": "a calculated one, made by putting other elements into a structure from the Materials Project or the Crystallography Open Database and relaxing it with the learned potential PET-OMat"}, "values": {"conductivity_W_per_m_K": 4.1, "conductivity_by_axis_W_per_m_K": {"a": 5.3, "b": 5.3, "c": 1.6}, "isotopically_pure_conductivity_W_per_m_K": 4.1, "conductivity_in_100_nm_grains_W_per_m_K": 3.1, "conductivity_by_axis_within_one_100_nm_grain_W_per_m_K": {"a": 4.2, "b": 4.2, "c": 0.98}, "frequency_below_which_heat_is_carried_in_100_nm_grains_cm-1": {"50%": 77, "90%": 150}, "percent_of_heat_by_the_lowest_three_branches_in_100_nm_grains": 47, "lattice_thermal_diffusivity_mm2_per_s": 2.5, "isochoric_heat_capacity_MJ_per_m3_K": 1.64, "heat_carriers": {"median_free_path_nm": 16, "median_speed_km_per_s": 2.2, "median_lifetime_ps": 7.6, "percent_of_heat_capacity_that_carries_half_the_heat": 3.4}, "heat_carriers_along_the_best_direction": {"median_speed_km_per_s": 1.7, "median_lifetime_ps": 6.8, "percent_of_heat_capacity_that_carries_half_the_heat": 3.0}, "heat_carriers_along_the_worst_direction": {"median_speed_km_per_s": 1.7, "median_lifetime_ps": 31, "percent_of_heat_capacity_that_carries_half_the_heat": 0.17}, "frequency_below_which_heat_is_carried_cm-1": {"50%": 67, "90%": 136}, "percent_of_heat_by_frequency_cm-1": {"0 to 50": 37, "50 to 100": 40, "100 to 150": 16, "150 to 200": 3, "200 to 250": 0, "250 to 300": 1, "over 300": 4}, "percent_of_heat_by_branch": {"1": 17, "2": 19, "3": 20, "4": 7, "5": 8, "6": 5, "7 to 24": 24}, "modes_that_carry_the_most_heat": [{"branch": 3, "at": "q = (1/13, 0, 0)", "equivalent_wavevectors": 6, "frequency_cm-1": 36, "speed_km_per_s": 4.5, "lifetime_ps": 28, "percent_of_heat": 3.2}, {"branch": 3, "at": "q = (1/13, 0, 1/3)", "equivalent_wavevectors": 6, "frequency_cm-1": 37, "speed_km_per_s": 4.4, "lifetime_ps": 34, "percent_of_heat": 3.2}, {"branch": 3, "at": "q = (0, 0, 1/3)", "equivalent_wavevectors": 2, "frequency_cm-1": 11, "speed_km_per_s": 4.1, "lifetime_ps": 240, "percent_of_heat": 2.0}, {"branch": 3, "at": "q = (0, 1/13, 1/3)", "equivalent_wavevectors": 6, "frequency_cm-1": 38, "speed_km_per_s": 4.4, "lifetime_ps": 18, "percent_of_heat": 1.7}, {"branch": 2, "at": "q = (0, 1/13, 1/3)", "equivalent_wavevectors": 6, "frequency_cm-1": 22, "speed_km_per_s": 2.7, "lifetime_ps": 50, "percent_of_heat": 1.7}, {"branch": 3, "at": "q = (1/13, 0, 2/3)", "equivalent_wavevectors": 6, "frequency_cm-1": 40, "speed_km_per_s": 3.9, "lifetime_ps": 26, "percent_of_heat": 1.5}, {"branch": 2, "at": "q = (1/13, 0, 0)", "equivalent_wavevectors": 6, "frequency_cm-1": 22, "speed_km_per_s": 2.7, "lifetime_ps": 35, "percent_of_heat": 1.5}, {"branch": 2, "at": "q = (0, 1/13, 2/3)", "equivalent_wavevectors": 6, "frequency_cm-1": 25, "speed_km_per_s": 2.5, "lifetime_ps": 43, "percent_of_heat": 1.0}], "heat_capacity_weighted_anharmonic_linewidth_percent_of_frequency": 3.4, "cubic_forces_at_classical_thermal_displacements_percent_of_harmonic": 17, "four_phonon_percent_of_heat_carrying_phonons_scattering": 9, "tunnelling_percent_of_conductivity": 4}, "ground_state": {"method": "r²SCAN", "program": "dft", "energy_above_hull_meV_per_atom": 4, "magnetic_order": "none"}, "notes_on_the_results": {"notes": ["The conductivity would be 12% higher without four-phonon scattering, and 5% lower in the relaxation-time approximation.", "Our own correction for the longest sound waves, which phono3py's mesh samples poorly, gives 5% of the conductivity.", "The grains' walls are taken to scatter every phonon. The conductivity in grains includes 0.17 W/(m K) of tunnelling, which was calculated again with the walls' scattering added to the modes' widths. The values by axis within one grain include tunnelling.", "Tunnelling isn't calculated again for the mean values without four-phonon scattering and with one isotope of each element, but is held at 0.17 W/(m K).", "By the fitted force constants, the lowest optical mode at Γ is 43 cm⁻¹, moving the atoms mostly perpendicular to c, with 94% of its kinetic energy on Sr (50% on Sr2 and 44% on Sr1); and the lowest mode of the waves that double the cell, at q = (0, 0, 3/2), is 26 cm⁻¹, moving the atoms mostly perpendicular to c, with 72% of its kinetic energy on Sr (40% on Sr1 and 32% on Sr2) and 23% on Br. Under 40 cm⁻¹ the fit can be off by tens of cm⁻¹, and can hide a weak instability. A mode can be low because its atoms are heavy, so these shares needn't show which atom is held most loosely.", "A separate calculation of its harmonic spectrum, by frozen waves, found no imaginary mode at its own wavevectors."]}, "run_times": {"this_property": ["Drawing of randomly displaced supercells: 1 s on 4 vCPUs (AMD EPYC).", "r²SCAN single point, 110 runs: from 5 s (24 atoms, 4 k-points) to 31 s (40 atoms, 4 k-points) on 4 vCPUs, summing to 26 min.", "r²SCAN single point, 2 runs (40 atoms, 10 k-points): 11 to 13 s each on 16 vCPUs (Intel Xeon).", "r²SCAN DFPT permittivity and Born charges with their ground state (8 atoms, 100 k-points, further k-points of its own for the field's response): 14 s on 16 vCPUs (Intel Xeon).", "phono3py and FourPhonon, phonon Boltzmann transport with three-phonon scattering and randomly sampled four-phonon processes, after a fit of force constants to given forces (8 atoms, 1,521 three-phonon q-points): 2.5 min on 16 vCPUs (AMD EPYC).", "Together these used 2.6 vCPU-hours."]}}